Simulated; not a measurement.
{"material": "amorphous B₁O₀.₃₃N₀.₇₈ on Ge", "family": "amorphous insulators on silicon, germanium and other cubic channels", "design": {"channel": "Ge", "host": "B", "guest": null, "share": 0.5, "nitrogen": 0.7}, "what": "one periodic stack of amorphous B₁O₀.₃₃N₀.₇₈ and Ge(001), with two interfaces", "formula": "B89Ge88N77O34", "method": "A stack is periodic, with two abrupt interfaces on Ge(001), and has no native oxide, interlayer, hydrogen or fixed charge. The insulator has just enough extra anions to take the electrons of the faces' cut bonds. The insulator was melted and quenched between the faces by the learned potential PET-MAD, with every mass set to 25 u, under restraints that keep the channel whole, its back bonds free of anions, the anions apart and the film unpolarised. Then r²SCAN relaxed it for up to about eight steps at one k-point, with the channel's inner planes held, and lined up the two sides by the potentials at their atoms. The insulator's edges are medians over 6 cells of the glass alone, which PET-MAD quenched and r²SCAN relaxed. They are from PBE0 with 1/ε∞ of exact exchange, in one snapshot of PET-MAD's zero-point and 300 K vibrations. The channel's edges are HSE06's at r²SCAN's lattice, with the valence edge raised as spin–orbit coupling raises r²SCAN's. The code is our DFT code, but for the channel's lattice and spin–orbit shift and the glass's ε∞, which are VASP's.", "check_against_measurements": {"summary": "This method failed its check, against internal photoemission from one group on 12 channels and photoemission from seven groups on silicon. Between channels, a change in the insulator's conduction edge over the channel's valence edge was 0.68 eV off (root mean square), where 0.5 was allowed and predicting no change gives 0.70. A change of insulator was 0.69 eV off for electrons, against 0.64, and 0.87 for holes, against 0.92. Without silica, both were about twice as far off as predicting no change. Against internal photoemission, the conduction edges of insulators other than silica lay 0.5 eV too low on silicon, on average, and 0.5 eV too high on germanium. Barriers for holes were 0.7 eV too high on average, and Al₂O₃'s and HfO₂'s on silicon 0.9 to 2.3 eV too high. Nine of the alloy channels weren't compared, SiGe among them. The channel's gap, which the barrier for electrons subtracts, is unchecked, as are the density, the permittivity and the bonds.", "properties": {}}, "caveats": ["The potential feels no long-range field, and it sets where the ions near the interface end up, and so the interface's dipole. Melting eight pairs again in r²SCAN moved their mean barriers by up to 0.7 eV, and the standard errors leave that out.", "A stack has a gap if r²SCAN gives it over 0.3 eV at its one k-point. The others are averaged in, and the mean is unsound if they are the majority.", "By our own rule, a cell is partly crystallised if its cations' strongest Bragg peak is over half a perfect crystal's. Glassy ones have 0.15 to 0.4 of it, and some lie between.", "The hybrid's gaps of these glasses can miss those of real films by about 2 eV either way. Silica's is 9.9 eV against a measured 8.9 (Afanas'ev and Stesmans, 2000)."], "this_stack": {"electron_barrier_ev": null, "hole_barrier_ev": null, "r2scan_gap_at_one_k_point_ev": 0.053}, "mean_of_all_stacks": {"electron_barrier_ev": null, "hole_barrier_ev": null, "percent_with_a_gap": 0.0}, "partly_crystallised": false, "strongest_bragg_peak_of_the_cations": 0.103, "mean_atom_of_the_channel_faces": {"bonds_to_insulator_anions": 1.625, "bonds_to_insulator_cations": 0.125, "bonds_along_the_face": 0.125, "share_with_under_four_bonds": 0.188}, "largest_force_left_ev_angstrom": 0.104, "quench_ps": 13.8, "structure_from_learned_potential": {"lattice_angstrom": [[11.361, 0.0, 0.0], [0.0, 11.361, 0.0], [0.0, 0.0, 33.879]], "sites_fractional": [["Ge", 0.0339, 0.0224, 0.4124], ["Ge", 0.2391, 0.229, 0.4215], ["Ge", 0.0176, 0.5139, 0.4081], ["Ge", 0.3056, 0.7792, 0.4244], ["Ge", 0.4629, 0.9562, 0.4189], ["Ge", 0.8189, 0.2884, 0.4364], ["Ge", 0.5311, 0.5227, 0.4241], ["Ge", 0.7504, 0.722, 0.4221], ["Ge", 0.1427, 0.3722, 0.3747], ["Ge", 0.3789, 0.1197, 0.379], ["Ge", 0.144, 0.8648, 0.3796], ["Ge", 0.391, 0.6263, 0.3789], ["Ge", 0.6461, 0.3737, 0.3868], ["Ge", 0.8783, 0.1386, 0.382], ["Ge", 0.6335, 0.8719, 0.3812], ["Ge", 0.8767, 0.6317, 0.3724], ["Ge", 0.004, 0.2543, 0.3356], ["Ge", 0.2534, 0.0022, 0.3354], ["Ge", 0.0057, 0.7577, 0.3351], ["Ge", 0.26, 0.5061, 0.3357], ["Ge", 0.509, 0.2539, 0.3401], ["Ge", 0.7525, 0.005, 0.3389], ["Ge", 0.508, 0.7551, 0.3358], ["Ge", 0.7506, 0.4958, 0.3361], ["Ge", 0.125, 0.125, 0.2934], ["Ge", 0.375, 0.375, 0.2934], ["Ge", 0.125, 0.625, 0.2934], ["Ge", 0.375, 0.875, 0.2934], ["Ge", 0.625, 0.125, 0.2934], ["Ge", 0.875, 0.375, 0.2934], ["Ge", 0.625, 0.625, 0.2934], ["Ge", 0.875, 0.875, 0.2934], ["Ge", 0.0, 0.0, 0.2515], ["Ge", 0.25, 0.25, 0.2515], ["Ge", 0.0, 0.5, 0.2515], ["Ge", 0.25, 0.75, 0.2515], ["Ge", 0.5, 0.0, 0.2515], ["Ge", 0.75, 0.25, 0.2515], ["Ge", 0.5, 0.5, 0.2515], ["Ge", 0.75, 0.75, 0.2515], ["Ge", 0.125, 0.375, 0.2096], ["Ge", 0.375, 0.125, 0.2096], ["Ge", 0.125, 0.875, 0.2096], ["Ge", 0.375, 0.625, 0.2096], ["Ge", 0.625, 0.375, 0.2096], ["Ge", 0.875, 0.125, 0.2096], ["Ge", 0.625, 0.875, 0.2096], ["Ge", 0.875, 0.625, 0.2096], ["Ge", 0.0, 0.25, 0.1677], ["Ge", 0.25, 0.0, 0.1677], ["Ge", 0.0, 0.75, 0.1677], ["Ge", 0.25, 0.5, 0.1677], ["Ge", 0.5, 0.25, 0.1677], ["Ge", 0.75, 0.0, 0.1677], ["Ge", 0.5, 0.75, 0.1677], ["Ge", 0.75, 0.5, 0.1677], ["Ge", 0.125, 0.125, 0.1258], ["Ge", 0.375, 0.375, 0.1258], ["Ge", 0.125, 0.625, 0.1258], ["Ge", 0.375, 0.875, 0.1258], ["Ge", 0.625, 0.125, 0.1258], ["Ge", 0.875, 0.375, 0.1258], ["Ge", 0.625, 0.625, 0.1258], ["Ge", 0.875, 0.875, 0.1258], ["Ge", 0.0042, 0.0011, 0.084], ["Ge", 0.2661, 0.236, 0.0875], ["Ge", 0.995, 0.5037, 0.0835], ["Ge", 0.2575, 0.7391, 0.0872], ["Ge", 0.505, 0.0013, 0.0835], ["Ge", 0.7558, 0.2469, 0.079], ["Ge", 0.5053, 0.4958, 0.0824], ["Ge", 0.7547, 0.7422, 0.0862], ["Ge", 0.1435, 0.3735, 0.0551], ["Ge", 0.3748, 0.1133, 0.0394], ["Ge", 0.1095, 0.8404, 0.0498], ["Ge", 0.3868, 0.6321, 0.0428], ["Ge", 0.6198, 0.3694, 0.0354], ["Ge", 0.8981, 0.1283, 0.0362], ["Ge", 0.6435, 0.8794, 0.0469], ["Ge", 0.8726, 0.6307, 0.0391], ["Ge", 0.0571, 0.2641, 0.0029], ["Ge", 0.2653, 0.9348, 0.0139], ["Ge", 0.9732, 0.7815, 0.9951], ["Ge", 0.2616, 0.4871, 0.0115], ["Ge", 0.4719, 0.2621, 0.9894], ["Ge", 0.811, 0.9471, 0.0042], ["Ge", 0.5128, 0.7669, 0.0031], ["Ge", 0.7166, 0.5307, 0.9971], ["N", 0.17, 0.6427, 0.6581], ["N", 0.1216, 0.1873, 0.9567], ["B", 0.6074, 0.1364, 0.6524], ["N", 0.2662, 0.3063, 0.7994], ["B", 0.2675, 0.5275, 0.5545], ["B", 0.6212, 0.8553, 0.5265], ["O", 0.0319, 0.9567, 0.555], ["B", 0.3895, 0.0885, 0.7831], ["B", 0.8762, 0.5618, 0.5484], ["B", 0.5797, 0.6972, 0.4816], ["B", 0.9173, 0.3936, 0.589], ["B", 0.4807, 0.9049, 0.745], ["B", 0.277, 0.6073, 0.846], ["B", 0.687, 0.7086, 0.9397], ["B", 0.0719, 0.5212, 0.7626], ["O", 0.6246, 0.424, 0.7993], ["B", 0.8902, 0.3698, 0.9591], ["B", 0.6282, 0.3844, 0.5709], ["N", 0.6622, 0.3732, 0.6124], ["O", 0.9492, 0.5442, 0.8454], ["N", 0.5143, 0.989, 0.9332], ["O", 0.0221, 0.4451, 0.6005], ["B", 0.7131, 0.6629, 0.8331], ["B", 0.7015, 0.658, 0.6437], ["N", 0.546, 0.3519, 0.7329], ["B", 0.0037, 0.4343, 0.4694], ["B", 0.1871, 0.9485, 0.8714], ["N", 0.6979, 0.7389, 0.6789], ["O", 0.3426, 0.4969, 0.9252], ["B", 0.583, 0.3877, 0.7662], ["B", 0.2058, 0.5801, 0.6967], ["N", 0.2317, 0.8733, 0.6619], ["O", 0.5699, 0.9363, 0.8669], ["O", 0.9709, 0.6055, 0.765], ["B", 0.1664, 0.7894, 0.498], ["B", 0.4466, 0.1117, 0.667], ["N", 0.6607, 0.2994, 0.5421], ["B", 0.859, 0.5665, 0.9381], ["N", 0.4908, 0.4109, 0.6634], ["B", 0.3539, 0.2588, 0.8271], ["N", 0.3801, 0.8375, 0.7372], ["N", 0.9002, 0.2527, 0.9429], ["B", 0.4973, 0.0019, 0.508], ["N", 0.393, 0.8855, 0.9832], ["N", 0.5928, 0.8649, 0.7287], ["N", 0.1968, 0.0816, 0.5459], ["N", 0.7933, 0.6953, 0.8038], ["N", 0.4815, 0.7191, 0.6842], ["B", 0.522, 0.3222, 0.6933], ["B", 0.4088, 0.4435, 0.8513], ["N", 0.4554, 0.3008, 0.9329], ["O", 0.5614, 0.4822, 0.5593], ["B", 0.9442, 0.7829, 0.4856], ["B", 0.9496, 0.2633, 0.5133], ["N", 0.9821, 0.6248, 0.5624], ["O", 0.6449, 0.3547, 0.8662], ["O", 0.7673, 0.1975, 0.8852], ["B", 0.8766, 0.7568, 0.6266], ["B", 0.9536, 0.9502, 0.5866], ["N", 0.5132, 0.5173, 0.8534], ["B", 0.4647, 0.2542, 0.8933], ["B", 0.624, 0.4545, 0.842], ["N", 0.596, 0.5813, 0.6399], ["N", 0.5745, 0.9544, 0.5368], ["B", 0.382, 0.4757, 0.6625], ["B", 0.6071, 0.8244, 0.8787], ["B", 0.5914, 0.774, 0.6976], ["N", 0.8479, 0.3464, 0.8413], ["B", 0.0502, 0.1238, 0.8652], ["B", 0.2015, 0.0814, 0.9588], ["B", 0.4991, 0.6415, 0.8567], ["B", 0.1214, 0.1852, 0.5481], ["B", 0.4449, 0.4981, 0.5545], ["B", 0.251, 0.2366, 0.7633], ["B", 0.2554, 0.8004, 0.7473], ["O", 0.0659, 0.8181, 0.8218], ["B", 0.2099, 0.7582, 0.6729], ["B", 0.0659, 0.553, 0.586], ["N", 0.3725, 0.6817, 0.8628], ["N", 0.7051, 0.0158, 0.7675], ["N", 0.6265, 0.1327, 0.8122], ["O", 0.3839, 0.0332, 0.515], ["B", 0.3219, 0.1061, 0.539], ["B", 0.2243, 0.4235, 0.809], ["O", 0.8025, 0.5994, 0.5197], ["B", 0.5338, 0.027, 0.8934], ["N", 0.4147, 0.1539, 0.8176], ["N", 0.6285, 0.6623, 0.9745], ["N", 0.2579, 0.7044, 0.7127], ["N", 0.3489, 0.4205, 0.5638], ["B", 0.8923, 0.9897, 0.7102], ["B", 0.7872, 0.7122, 0.5047], ["B", 0.3825, 0.3981, 0.9457], ["N", 0.3754, 0.601, 0.541], ["O", 0.7947, 0.6638, 0.927], ["N", 0.627, 0.6394, 0.4467], ["N", 0.3039, 0.4924, 0.8326], ["B", 0.1358, 0.8209, 0.7877], ["B", 0.6251, 0.9228, 0.9428], ["N", 0.7961, 0.6664, 0.6177], ["N", 0.8332, 0.2504, 0.492], ["N", 0.922, 0.4108, 0.4379], ["N", 0.0763, 0.5369, 0.4599], ["O", 0.459, 0.7132, 0.4853], ["N", 0.6608, 0.7538, 0.5094], ["N", 0.1492, 0.6336, 0.8512], ["N", 0.1937, 0.5746, 0.5893], ["O", 0.9811, 0.5744, 0.9375], ["B", 0.6582, 0.0139, 0.4611], ["B", 0.1427, 0.9682, 0.5421], ["N", 0.2839, 0.4685, 0.6891], ["O", 0.318, 0.0695, 0.9468], ["B", 0.0927, 0.9824, 0.7314], ["O", 0.8471, 0.1619, 0.802], ["O", 0.02, 0.2033, 0.8354], ["B", 0.8311, 0.0812, 0.6396], ["B", 0.705, 0.9221, 0.7385], ["N", 0.2996, 0.2842, 0.4656], ["B", 0.5917, 0.0498, 0.781], ["N", 0.9011, 0.0588, 0.6017], ["N", 0.4558, 0.4566, 0.4639], ["B", 0.4074, 0.9805, 0.954], ["B", 0.0143, 0.1865, 0.9352], ["N", 0.5384, 0.0081, 0.466], ["N", 0.4024, 0.3212, 0.8612], ["O", 0.2006, 0.8728, 0.524], ["B", 0.8029, 0.8044, 0.6877], ["B", 0.1328, 0.7606, 0.8499], ["B", 0.0668, 0.5492, 0.8335], ["N", 0.2422, 0.6879, 0.4869], ["B", 0.2349, 0.1507, 0.7013], ["O", 0.738, 0.5338, 0.8463], ["N", 0.375, 0.5786, 0.6359], ["B", 0.3656, 0.667, 0.5068], ["N", 0.0262, 0.358, 0.5016], ["N", 0.2194, 0.2702, 0.7239], ["N", 0.7226, 0.1613, 0.6361], ["B", 0.2424, 0.9872, 0.6757], ["N", 0.8083, 0.8913, 0.718], ["N", 0.9969, 0.4034, 0.9799], ["N", 0.6383, 0.8117, 0.9195], ["O", 0.3731, 0.2041, 0.5549], ["O", 0.5291, 0.0414, 0.6457], ["B", 0.9204, 0.1719, 0.5826], ["B", 0.9096, 0.2386, 0.8253], ["B", 0.3072, 0.3066, 0.557], ["B", 0.8661, 0.1897, 0.9073], ["O", 0.7639, 0.02, 0.4537], ["O", 0.8987, 0.7892, 0.5253], ["N", 0.9742, 0.1256, 0.9], ["N", 0.5197, 0.1447, 0.8801], ["O", 0.2327, 0.7465, 0.7865], ["B", 0.2964, 0.7405, 0.8912], ["N", 0.1514, 0.0531, 0.8649], ["B", 0.2465, 0.6023, 0.6261], ["N", 0.1583, 0.0488, 0.7022], ["B", 0.8834, 0.6515, 0.7846], ["B", 0.2115, 0.3991, 0.7141], ["N", 0.8429, 0.7455, 0.4652], ["N", 0.7059, 0.9738, 0.9674], ["B", 0.5887, 0.4539, 0.6374], ["B", 0.1325, 0.3847, 0.5234], ["N", 0.6073, 0.7157, 0.8525], ["N", 0.4797, 0.0096, 0.7695], ["N", 0.2106, 0.8301, 0.8756], ["N", 0.8722, 0.0488, 0.6755], ["B", 0.053, 0.5054, 0.9623], ["B", 0.9497, 0.7482, 0.5624], ["B", 0.4824, 0.6326, 0.6519], ["B", 0.3785, 0.3703, 0.4634], ["N", 0.1312, 0.4974, 0.7272], ["B", 0.1679, 0.5728, 0.4868], ["N", 0.9901, 0.1903, 0.5459], ["N", 0.8693, 0.2789, 0.601], ["N", 0.1465, 0.8845, 0.7518], ["B", 0.381, 0.7482, 0.7079], ["N", 0.3636, 0.3861, 0.9874], ["B", 0.8523, 0.4731, 0.8427], ["O", 0.1553, 0.9902, 0.9794], ["O", 0.8528, 0.4513, 0.5614], ["O", 0.2889, 0.1191, 0.7639], ["N", 0.1066, 0.4747, 0.8011], ["O", 0.9004, 0.7946, 0.6645], ["B", 0.5286, 0.1463, 0.8371], ["B", 0.7476, 0.299, 0.8641], ["N", 0.325, 0.0954, 0.6746], ["B", 0.7386, 0.2722, 0.5167], ["N", 0.1863, 0.498, 0.5198], ["N", 0.1744, 0.541, 0.9683], ["B", 0.748, 0.2728, 0.6177], ["O", 0.2695, 0.6944, 0.9276], ["O", 0.128, 0.1226, 0.437], ["N", 0.5303, 0.2041, 0.6784], ["N", 0.9357, 0.825, 0.5952], ["N", 0.8, 0.4622, 0.9531], ["B", 0.2617, 0.5784, 0.9393], ["O", 0.0595, 0.7993, 0.4776], ["O", 0.9771, 0.0089, 0.7388], ["N", 0.1813, 0.2957, 0.5482], ["B", 0.7434, 0.1064, 0.7955]]}, "structure_after_r2scan": {"lattice_angstrom": [[11.361, 0.0, 0.0], [0.0, 11.361, 0.0], [0.0, 0.0, 33.879]], "sites_fractional": [["Ge", 0.027, 0.0303, 0.4055], ["Ge", 0.2279, 0.2328, 0.4193], ["Ge", 0.9959, 0.5148, 0.4016], ["Ge", 0.2925, 0.7727, 0.4227], ["Ge", 0.4403, 0.9546, 0.4187], ["Ge", 0.7947, 0.2958, 0.4312], ["Ge", 0.5127, 0.5223, 0.4208], ["Ge", 0.7269, 0.7266, 0.4158], ["Ge", 0.1294, 0.3737, 0.3732], ["Ge", 0.3649, 0.1195, 0.3781], ["Ge", 0.1329, 0.8622, 0.3796], ["Ge", 0.379, 0.6246, 0.3764], ["Ge", 0.6305, 0.3752, 0.3852], ["Ge", 0.8619, 0.1399, 0.3808], ["Ge", 0.6144, 0.8776, 0.3799], ["Ge", 0.8595, 0.6359, 0.3681], ["Ge", 0.999, 0.2487, 0.3346], ["Ge", 0.2472, 0.9971, 0.3345], ["Ge", 0.0014, 0.7553, 0.3337], ["Ge", 0.253, 0.5021, 0.3342], ["Ge", 0.5028, 0.2484, 0.3391], ["Ge", 0.7455, 0.0013, 0.3377], ["Ge", 0.5011, 0.7522, 0.3347], ["Ge", 0.743, 0.4901, 0.3344], ["Ge", 0.125, 0.125, 0.2934], ["Ge", 0.375, 0.375, 0.2934], ["Ge", 0.125, 0.625, 0.2934], ["Ge", 0.375, 0.875, 0.2934], ["Ge", 0.625, 0.125, 0.2934], ["Ge", 0.875, 0.375, 0.2934], ["Ge", 0.625, 0.625, 0.2934], ["Ge", 0.875, 0.875, 0.2934], ["Ge", 0.0, 0.0, 0.2515], ["Ge", 0.25, 0.25, 0.2515], ["Ge", 0.0, 0.5, 0.2515], ["Ge", 0.25, 0.75, 0.2515], ["Ge", 0.5, 0.0, 0.2515], ["Ge", 0.75, 0.25, 0.2515], ["Ge", 0.5, 0.5, 0.2515], ["Ge", 0.75, 0.75, 0.2515], ["Ge", 0.125, 0.375, 0.2096], ["Ge", 0.375, 0.125, 0.2096], ["Ge", 0.125, 0.875, 0.2096], ["Ge", 0.375, 0.625, 0.2096], ["Ge", 0.625, 0.375, 0.2096], ["Ge", 0.875, 0.125, 0.2096], ["Ge", 0.625, 0.875, 0.2096], ["Ge", 0.875, 0.625, 0.2096], ["Ge", 0.0, 0.25, 0.1677], ["Ge", 0.25, 0.0, 0.1677], ["Ge", 0.0, 0.75, 0.1677], ["Ge", 0.25, 0.5, 0.1677], ["Ge", 0.5, 0.25, 0.1677], ["Ge", 0.75, 0.0, 0.1677], ["Ge", 0.5, 0.75, 0.1677], ["Ge", 0.75, 0.5, 0.1677], ["Ge", 0.125, 0.125, 0.1258], ["Ge", 0.375, 0.375, 0.1258], ["Ge", 0.125, 0.625, 0.1258], ["Ge", 0.375, 0.875, 0.1258], ["Ge", 0.625, 0.125, 0.1258], ["Ge", 0.875, 0.375, 0.1258], ["Ge", 0.625, 0.625, 0.1258], ["Ge", 0.875, 0.875, 0.1258], ["Ge", 0.9986, 0.004, 0.083], ["Ge", 0.2613, 0.2414, 0.086], ["Ge", 0.9922, 0.5035, 0.0836], ["Ge", 0.2549, 0.7413, 0.0874], ["Ge", 0.5001, 0.0058, 0.0831], ["Ge", 0.7511, 0.2513, 0.0778], ["Ge", 0.5013, 0.497, 0.0814], ["Ge", 0.749, 0.7488, 0.0851], ["Ge", 0.1368, 0.3759, 0.0521], ["Ge", 0.371, 0.119, 0.0377], ["Ge", 0.1103, 0.8443, 0.0495], ["Ge", 0.3804, 0.6346, 0.0418], ["Ge", 0.611, 0.3715, 0.0319], ["Ge", 0.8951, 0.1371, 0.0344], ["Ge", 0.628, 0.8777, 0.0451], ["Ge", 0.8633, 0.6239, 0.0389], ["Ge", 0.0485, 0.2729, 0.998], ["Ge", 0.2585, 0.9467, 0.0129], ["Ge", 0.9485, 0.7947, 0.0046], ["Ge", 0.2532, 0.4937, 0.0092], ["Ge", 0.455, 0.2686, 0.9838], ["Ge", 0.7725, 0.9785, 0.0027], ["Ge", 0.4977, 0.7708, 0.9995], ["Ge", 0.7012, 0.5377, 0.9935], ["N", 0.1354, 0.6435, 0.6512], ["N", 0.1049, 0.1924, 0.952], ["B", 0.5675, 0.1358, 0.6451], ["N", 0.2313, 0.3056, 0.7929], ["B", 0.2377, 0.534, 0.5473], ["B", 0.5925, 0.8542, 0.5238], ["O", 0.0004, 0.9571, 0.5502], ["B", 0.3489, 0.085, 0.7778], ["B", 0.8458, 0.5628, 0.5396], ["B", 0.5553, 0.7033, 0.4754], ["B", 0.8801, 0.3964, 0.5817], ["B", 0.439, 0.9023, 0.7389], ["B", 0.2435, 0.6053, 0.8405], ["B", 0.6738, 0.7182, 0.9363], ["B", 0.035, 0.5206, 0.7569], ["O", 0.5914, 0.4167, 0.7924], ["B", 0.8777, 0.3816, 0.9562], ["B", 0.5944, 0.3888, 0.5626], ["N", 0.6258, 0.3746, 0.6047], ["O", 0.9161, 0.5407, 0.8396], ["N", 0.4998, 0.9963, 0.9302], ["O", 0.9843, 0.4478, 0.5939], ["B", 0.6803, 0.6593, 0.8283], ["B", 0.6614, 0.6576, 0.6381], ["N", 0.5049, 0.3553, 0.7255], ["B", 0.9775, 0.4405, 0.4631], ["B", 0.1531, 0.9465, 0.8658], ["N", 0.656, 0.7422, 0.6711], ["O", 0.3211, 0.5038, 0.9211], ["B", 0.5454, 0.3858, 0.7594], ["B", 0.169, 0.5747, 0.6916], ["N", 0.1885, 0.8746, 0.6559], ["O", 0.5346, 0.9325, 0.863], ["O", 0.936, 0.6059, 0.7589], ["B", 0.138, 0.7998, 0.4911], ["B", 0.4078, 0.1104, 0.6605], ["N", 0.6233, 0.3012, 0.5343], ["B", 0.8492, 0.5828, 0.9369], ["N", 0.4537, 0.4103, 0.6553], ["B", 0.3163, 0.2565, 0.8217], ["N", 0.3382, 0.8351, 0.7302], ["N", 0.8827, 0.2647, 0.9405], ["B", 0.468, 0.0006, 0.5081], ["N", 0.3808, 0.8891, 0.9803], ["N", 0.5507, 0.8644, 0.7218], ["N", 0.1637, 0.0883, 0.5408], ["N", 0.7587, 0.694, 0.7986], ["N", 0.4415, 0.7205, 0.6768], ["B", 0.4832, 0.3231, 0.6865], ["B", 0.3748, 0.4417, 0.8447], ["N", 0.4294, 0.3035, 0.9271], ["O", 0.5318, 0.4893, 0.5514], ["B", 0.9175, 0.7893, 0.4791], ["B", 0.9206, 0.2719, 0.5077], ["N", 0.9477, 0.6276, 0.5558], ["O", 0.6104, 0.3521, 0.8601], ["O", 0.739, 0.2084, 0.8855], ["B", 0.8384, 0.7577, 0.6202], ["B", 0.918, 0.9523, 0.5805], ["N", 0.4795, 0.5148, 0.8457], ["B", 0.4324, 0.2539, 0.8874], ["B", 0.5894, 0.4509, 0.8351], ["N", 0.556, 0.5818, 0.6326], ["N", 0.5415, 0.948, 0.5368], ["B", 0.3429, 0.4751, 0.6554], ["B", 0.5777, 0.8223, 0.8744], ["B", 0.5497, 0.7765, 0.6906], ["N", 0.8141, 0.3433, 0.8359], ["B", 0.0174, 0.1232, 0.8604], ["B", 0.1858, 0.0873, 0.9562], ["B", 0.4657, 0.6389, 0.8509], ["B", 0.0903, 0.1935, 0.5429], ["B", 0.4149, 0.5059, 0.5476], ["B", 0.2142, 0.2355, 0.7574], ["B", 0.2146, 0.7997, 0.741], ["O", 0.0294, 0.8147, 0.8155], ["B", 0.1702, 0.7605, 0.6665], ["B", 0.0297, 0.5538, 0.5789], ["N", 0.3398, 0.6799, 0.8568], ["N", 0.6636, 0.0129, 0.7611], ["N", 0.5849, 0.1245, 0.8073], ["O", 0.3555, 0.0355, 0.5137], ["B", 0.2902, 0.111, 0.5358], ["B", 0.1899, 0.4227, 0.8029], ["O", 0.7756, 0.6033, 0.5107], ["B", 0.505, 0.0275, 0.8889], ["N", 0.3737, 0.149, 0.8125], ["N", 0.6158, 0.6709, 0.9712], ["N", 0.2198, 0.6997, 0.7049], ["N", 0.3198, 0.4278, 0.557], ["B", 0.8535, 0.9863, 0.7028], ["B", 0.7608, 0.7183, 0.4974], ["B", 0.3621, 0.4047, 0.9408], ["N", 0.3454, 0.6108, 0.535], ["O", 0.7849, 0.6796, 0.9254], ["N", 0.6032, 0.6456, 0.4408], ["N", 0.2692, 0.4902, 0.8268], ["B", 0.0954, 0.8157, 0.7811], ["B", 0.6101, 0.9286, 0.9369], ["N", 0.7621, 0.6606, 0.6137], ["N", 0.8042, 0.2602, 0.4865], ["N", 0.8967, 0.4178, 0.4313], ["N", 0.0507, 0.5437, 0.4528], ["O", 0.4336, 0.7196, 0.4785], ["N", 0.6351, 0.7597, 0.5032], ["N", 0.1154, 0.632, 0.8453], ["N", 0.1574, 0.5759, 0.582], ["O", 0.9707, 0.593, 0.9384], ["B", 0.6301, 0.0196, 0.4586], ["B", 0.1099, 0.9752, 0.5367], ["N", 0.2461, 0.4653, 0.6818], ["O", 0.3009, 0.07, 0.9431], ["B", 0.0534, 0.9795, 0.7251], ["O", 0.8034, 0.1602, 0.7965], ["O", 0.9797, 0.192, 0.8288], ["B", 0.7902, 0.0808, 0.6315], ["B", 0.6616, 0.9225, 0.7319], ["N", 0.2917, 0.2798, 0.4637], ["B", 0.5503, 0.0429, 0.7762], ["N", 0.8648, 0.062, 0.5949], ["N", 0.4303, 0.4669, 0.4609], ["B", 0.3934, 0.9842, 0.951], ["B", 0.9955, 0.1944, 0.9312], ["N", 0.5125, 0.0056, 0.4659], ["N", 0.3677, 0.3194, 0.8555], ["O", 0.1691, 0.8805, 0.5179], ["B", 0.7608, 0.8053, 0.6804], ["B", 0.099, 0.7582, 0.8435], ["B", 0.0332, 0.548, 0.8275], ["N", 0.2191, 0.6999, 0.4784], ["B", 0.1978, 0.1513, 0.6956], ["O", 0.7037, 0.5302, 0.8396], ["N", 0.3358, 0.5806, 0.6296], ["B", 0.3402, 0.6755, 0.5007], ["N", 0.9999, 0.3635, 0.4948], ["N", 0.1816, 0.2687, 0.7176], ["N", 0.683, 0.1608, 0.629], ["B", 0.2024, 0.9894, 0.6691], ["N", 0.7646, 0.8934, 0.7101], ["N", 0.9854, 0.413, 0.9769], ["N", 0.6197, 0.8159, 0.9149], ["O", 0.3407, 0.2095, 0.5517], ["O", 0.4909, 0.0387, 0.64], ["B", 0.8856, 0.1771, 0.5765], ["B", 0.8705, 0.2333, 0.8198], ["B", 0.2765, 0.313, 0.5518], ["B", 0.8425, 0.2018, 0.9053], ["O", 0.7323, 0.0329, 0.4473], ["O", 0.8711, 0.7937, 0.5185], ["N", 0.9495, 0.137, 0.8966], ["N", 0.4831, 0.142, 0.8746], ["O", 0.1918, 0.7408, 0.7785], ["B", 0.2663, 0.7423, 0.8849], ["N", 0.1187, 0.052, 0.8594], ["B", 0.2091, 0.6025, 0.6184], ["N", 0.1196, 0.0482, 0.6964], ["B", 0.849, 0.651, 0.7793], ["B", 0.1734, 0.396, 0.7078], ["N", 0.8177, 0.7535, 0.4584], ["N", 0.7, 0.9819, 0.9581], ["B", 0.5508, 0.4525, 0.629], ["B", 0.1049, 0.392, 0.5168], ["N", 0.5759, 0.7131, 0.8487], ["N", 0.4378, 0.0041, 0.7643], ["N", 0.178, 0.8276, 0.8686], ["N", 0.8337, 0.0411, 0.6668], ["B", 0.0412, 0.5191, 0.9619], ["B", 0.916, 0.7501, 0.5557], ["B", 0.4433, 0.6351, 0.6452], ["B", 0.3628, 0.3726, 0.4617], ["N", 0.0954, 0.4951, 0.7209], ["B", 0.1426, 0.5787, 0.4792], ["N", 0.9585, 0.1983, 0.5405], ["N", 0.8315, 0.2819, 0.5943], ["N", 0.1051, 0.8803, 0.7448], ["B", 0.3423, 0.746, 0.7014], ["N", 0.3515, 0.3944, 0.9831], ["B", 0.8186, 0.4695, 0.8366], ["O", 0.1429, 0.0042, 0.981], ["O", 0.8201, 0.4523, 0.5524], ["O", 0.2515, 0.118, 0.7571], ["N", 0.0729, 0.475, 0.7946], ["O", 0.8616, 0.793, 0.6583], ["B", 0.4868, 0.141, 0.8318], ["B", 0.7154, 0.3002, 0.8603], ["N", 0.2853, 0.0965, 0.6676], ["B", 0.7071, 0.2794, 0.5104], ["N", 0.1607, 0.5055, 0.5121], ["N", 0.1628, 0.5523, 0.9676], ["B", 0.7102, 0.2734, 0.6107], ["O", 0.2461, 0.7018, 0.9226], ["O", 0.118, 0.1223, 0.4328], ["N", 0.4902, 0.2051, 0.671], ["N", 0.8939, 0.8265, 0.5886], ["N", 0.7898, 0.477, 0.9503], ["B", 0.2436, 0.5875, 0.9359], ["O", 0.0325, 0.8079, 0.4704], ["O", 0.9368, 0.0061, 0.7312], ["N", 0.1513, 0.3035, 0.5423], ["B", 0.7008, 0.1031, 0.79]]}, "definitions": "The barrier for holes is the channel's valence edge less the insulator's, and that for electrons is the insulator's conduction edge less the channel's. By our own rule, the glass's valence edge passes over one filled level for every 20 anions, which in oxides usually puts it 0.2 to 0.7 eV under the highest, and with nitrogen can put it further. Its conduction edge passes over up to as many empty levels that are spread over fewer than ten atoms.", "notes_on_the_results": {"why_null": "Most of this design's stacks have no gap, so charge can cross their interfaces and pin the line-up. The mean barriers are left null, as are those of each stack with no gap."}, "run_times": ["r²SCAN and HSE06 on the channel's crystal in our DFT code (8 atoms): 44 s on 16 vCPUs (Intel Xeon).", "melt, quench and vibrations of the glass with PET-MAD, 6 runs (150 atoms): 3,141 to 7,347 s each on 4 vCPUs (AMD EPYC).", "r²SCAN relaxation of the glass in our DFT code, 6 runs (150 atoms): 185 to 853 s each on 16 vCPUs (AMD EPYC, Intel Xeon).", "levels of the glass in our DFT code, once with HSE06 and twice with dielectric-dependent PBE0, 6 runs (150 atoms): 237 to 1,122 s each on 16 vCPUs (AMD EPYC, Intel Xeon).", "melt and quench of the insulator on the channel with PET-MAD, 10 runs (288 atoms): 902 to 2,020 s each on 16 vCPUs (AMD EPYC, Intel Xeon).", "r²SCAN relaxation of the stack in our DFT code, 10 runs (288 atoms): 310 to 717 s each on 16 vCPUs (AMD EPYC, Intel Xeon)."]}